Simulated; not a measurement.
{"film": "borophosphosilicate glass with three B and two P to 14 Si", "gas": "H₂O", "method": "Plane-wave PAW DFT in VASP 6.6.1, at Γ, in fixed periodic cells with one neutral molecule or atom of the gas. The learned potential PET-MAD-S 1.6, with D3, proposed the sites and paths, and chose the optimiser's steps. Any structure here was then relaxed on r²SCAN+rVV10's own forces, with a cutoff of 400 eV and VASP's standard PAW datasets for most non-metals. Those settings also gave the vibrations, and leave multiple bonds such as N₂'s about 1% too long. Energies are single points at those structures, with more accurate datasets and a cutoff of 600 eV, in r²SCAN+rVV10, rev-vdW-DF2, PBE0-D3(BJ) and r²SCAN. The last lacks long-range dispersion, and any of them may prefer another site or path than the first's. Spin is assumed to be absent. Energies have no zero-point or thermal term, unless they say so.", "cells": "The film is modelled by 5 periodic cells, with no surface, which were chosen from 12 for a low energy and a wide gap. Each was built from chosen groups, with no dangling bond, by Wooten, Winer and Weaire's bond switching on our own rough springs, at a chosen 2.18 g/cm³, so its chemistry is assumed, and a deposited film has more defects. The learned potential PET-MAD-S 1.6 then relaxed each, with or without a brief anneal, and kept whichever of 40 or more local disturbances lowered it, and r²SCAN+rVV10 relaxed it to zero stress. This case tried 5 of them, with their atoms relaxed again in VASP.", "check_against_measurements": "This case has no verdict of its own. r²SCAN+rVV10's medians, with zero-point energy, were compared with measurements by marks that were set beforehand. For He, Ne, H₂, O₂, Ar and N₂ in plain, melt-quenched amorphous SiO₂ they're 0.07 eV from silica glass's heats of solution on average, and five bind too strongly. That passes the mark of 0.1 eV, but is 64% of their mean size, so it shows little more than that they're small. SiO₂ of ordinary density that was built by bond switching does the same.", "known_errors": "These are in r²SCAN+rVV10, with percentages of the values' mean size. A case's cells scatter by 0.12 eV (33%) on average, as a standard deviation, so a median of five is itself rough. In cells of 22 films, nearly all of light elements, eight k-points, relaxing at the final settings, or single points in a second code (our DFT code) each moved the value by at most 0.006 eV (under 2%) on average, as did eight copies of the cell with one molecule, in the learned potential. A harder search from another seed found a site more than 0.05 eV lower in 1 of 30 cells, by 0.38 eV (57% of that one).", "film_alone": {"atoms_in_a_cell": {"Si": 28, "B": 6, "P": 4, "O": 75}, "density_g_per_cm3": 2.26, "median_gap_at_Γ_eV": {"r²SCAN+rVV10": 5.76, "rev-vdW-DF2": 5.02, "PBE0-D3(BJ)": 7.77, "r²SCAN": 5.89}}, "definitions": "A cell's energy of solution is that of moving one molecule or atom from the vacuum to the lowest site found in that cell, and is negative where it binds. The gas has to stay whole, with no new covalent bond, though it may bind to a metal's ion, and H₂O, NH₃, HF and H₂ to any cation. The potential relaxed it from dozens of starts in each cell, and r²SCAN+rVV10 from the lowest few of those. A real film also has rare sites that cells so small lack, which could hold the first of a gas more tightly. The gas's vibrations are harmonic, with the film held. One whose force constant is negative or under 0.05 eV/Å² is listed as soft, and is raised to that wherever it's used. The film's strain energy is that of its atoms as they stand, with the gas taken away, minus the relaxed film's. Two of the film's atoms count as bonded up to 0.33 Å beyond their covalent radii's sum, but not a metal to a metal, Si or Ge, nor two cations that only share an edge. A bond is listed as broken or made only if their distance also changes by more than 0.5 Å.", "cells_with_a_value": 5, "free_gas_in_r²SCAN+rVV10": {"bonds_Å": [0.964, 0.965], "wavenumbers_per_cm": [1610, 3790, 3910]}, "median_energy_of_solution_eV": {"r²SCAN+rVV10": -0.73, "rev-vdW-DF2": -0.56, "PBE0-D3(BJ)": -0.7, "r²SCAN": -0.52}, "methods_with_dispersion_agree": {"on_the_sign": true, "spread_eV": 0.17, "as_a_percent_of_r²SCAN+rVV10's": 23}, "r²SCAN+rVV10's_median_with_the_gas's_zero-point_energy_eV": -0.61, "by_cell": {"cell 1": {"energy_above_the_free_gas_eV": {"r²SCAN+rVV10": -0.98, "rev-vdW-DF2": -0.95, "PBE0-D3(BJ)": -0.91, "r²SCAN": -0.78}, "r²SCAN+rVV10": {"zero-point_energy_above_the_free_gas's_eV": 0.14, "gas's_wavenumbers_per_cm": [210, 370, 470, 660, 810, 930, 1660, 3000, 3440], "gas's_bonds_Å": [0.984, 1.004], "nearest_contacts_Å": "H···O 1.54, H···O 1.79, O···Si 1.88, O···O 2.34, O···O 2.42, O···O 2.55", "gas's_Bader_charge": -0.01, "from_its_centre_to_the_untouched_film's_nearest_atom_Å": 2.32, "film's_largest_move_Å": "Si 0.50", "film's_strain_energy_eV": 1.47, "film's_bonds_changed": "none", "gas's_atoms_from_its_centre_Å": "O 0.00 0.05 0.04; H 0.21 -0.89 0.27; H -0.25 0.14 -0.93", "film's_atoms_within_4_Å_of_that_centre": "Si -0.17 1.45 1.28; O 0.80 0.46 2.20; O 0.07 2.47 -0.02; O -0.51 0.38 -2.43; O -1.79 1.19 1.45; O 0.56 -2.64 0.16; O 2.94 -0.05 -1.21; Si 0.58 3.08 -1.39; O 1.92 2.34 -1.90; O 2.96 1.98 0.44; O -1.70 -2.54 -1.93; Si 3.09 1.55 -1.11; O -0.03 2.76 2.40; O -2.88 2.11 -0.79; Si -3.07 1.90 0.81; P -0.96 1.53 -3.23; Si 1.85 0.68 3.41; O -0.50 2.90 -2.63"}}, "cell 2": {"energy_above_the_free_gas_eV": {"r²SCAN+rVV10": -0.69, "rev-vdW-DF2": -0.55, "PBE0-D3(BJ)": -0.62, "r²SCAN": -0.47}, "r²SCAN+rVV10": {"zero-point_energy_above_the_free_gas's_eV": 0.13, "gas's_wavenumbers_per_cm": [290, 360, 540, 580, 980, 1090, 1630, 2360, 3580], "gas's_bonds_Å": [0.978, 1.046], "nearest_contacts_Å": "H···O 1.36, O···B 1.62, H···O 1.93, H···O 2.39, O···O 2.43, O···O 2.43", "gas's_Bader_charge": -0.03, "from_its_centre_to_the_untouched_film's_nearest_atom_Å": 1.93, "film's_largest_move_Å": "O 0.31", "film's_strain_energy_eV": 1.36, "film's_bonds_changed": "none", "gas's_atoms_from_its_centre_Å": "O -0.02 -0.05 -0.04; H 0.26 0.84 -0.34; H 0.07 0.00 1.00", "film's_atoms_within_4_Å_of_that_centre": "B 0.81 -1.31 -0.65; O 0.30 0.32 2.30; O 1.18 -2.05 0.50; O 1.90 -0.74 -1.37; O -0.14 -2.01 -1.47; O -2.37 1.28 0.51; O 1.77 1.88 -0.95; Si -1.53 -1.37 -1.92; O -2.62 -1.07 -0.78; Si 2.04 0.70 -2.05; O -1.25 0.00 -2.72; Si -3.18 -0.14 0.37; O -1.07 3.22 -0.24; O 0.92 0.94 -3.22; O -2.92 -0.90 1.78; B -0.38 0.65 -3.54; Si 0.70 -3.43 1.13; P -0.10 0.13 3.69; P -2.55 2.73 -0.02; O -0.82 -3.81 0.64; Si 2.41 3.15 -0.14"}}, "cell 3": {"energy_above_the_free_gas_eV": {"r²SCAN+rVV10": -0.73, "rev-vdW-DF2": -0.54, "PBE0-D3(BJ)": -0.7, "r²SCAN": -0.52}, "r²SCAN+rVV10": {"zero-point_energy_above_the_free_gas's_eV": 0.15, "gas's_wavenumbers_per_cm": [380, 420, 600, 670, 1020, 1190, 1630, 2720, 3020], "gas's_bonds_Å": [1.009, 1.02], "nearest_contacts_Å": "H···O 1.44, H···O 1.50, O···B 1.52, H···P 2.29, O···O 2.32, O···O 2.38", "gas's_Bader_charge": -0.05, "from_its_centre_to_the_untouched_film's_nearest_atom_Å": 1.93, "film's_largest_move_Å": "B 0.37", "film's_strain_energy_eV": 1.73, "film's_bonds_changed": "none", "gas's_atoms_from_its_centre_Å": "O 0.05 0.02 -0.05; H -0.43 0.54 0.68; H -0.42 -0.86 0.10", "film's_atoms_within_4_Å_of_that_centre": "B -0.13 0.81 -1.34; O 0.08 2.17 -0.91; O -1.52 0.99 1.51; O -1.15 -1.96 0.81; O -1.48 0.63 -1.84; O 0.82 0.31 -2.28; O 2.67 0.23 0.27; O 1.27 -0.16 2.45; Si 2.37 -0.80 1.47; O 1.91 -2.24 0.90; O -1.14 -2.43 -1.65; P -1.13 -3.01 -0.21; Si -2.96 1.06 -1.54; P -2.70 1.84 1.26; Si 0.36 3.49 -0.09; O -3.10 2.07 -0.22; O -0.02 3.43 1.50; Si 2.00 1.11 -2.98; O 0.15 -3.89 -0.17; Si 3.80 1.03 -0.54"}}, "cell 4": {"energy_above_the_free_gas_eV": {"r²SCAN+rVV10": -0.71, "rev-vdW-DF2": -0.56, "PBE0-D3(BJ)": -0.6, "r²SCAN": -0.5}, "r²SCAN+rVV10": {"zero-point_energy_above_the_free_gas's_eV": 0.1, "gas's_wavenumbers_per_cm": [110, 130, 180, 380, 410, 600, 1640, 3650, 3780], "gas's_bonds_Å": [0.97, 0.974], "nearest_contacts_Å": "H···O 1.88, H···O 2.46, H···O 2.48, H···O 2.56, H···O 2.72, H···O 2.73", "gas's_Bader_charge": 0.0, "from_its_centre_to_the_untouched_film's_nearest_atom_Å": 2.81, "film's_largest_move_Å": "O 0.18", "film's_strain_energy_eV": 0.08, "film's_bonds_changed": "none", "gas's_atoms_from_its_centre_Å": "O 0.04 0.01 0.05; H -0.90 -0.20 0.14; H 0.21 -0.04 -0.91", "film's_atoms_within_4_Å_of_that_centre": "O 0.79 -0.11 -2.69; O -2.39 1.05 -1.39; O 1.56 1.35 2.16; O 0.49 -2.86 0.96; O -1.82 -2.47 -0.03; O -0.27 2.51 -1.76; O 2.21 1.78 -1.24; O 2.25 -1.22 2.01; P -0.60 -3.25 -0.08; Si 1.11 2.94 -1.10; O 3.14 -0.80 -1.00; O 0.98 3.28 0.47; O -3.46 -0.23 0.24; Si 0.85 2.76 1.98; O 0.16 -3.26 -1.46; Si -1.76 2.26 -2.25; B -3.52 0.45 -0.94; O -0.73 2.68 2.41; Si 3.46 0.84 -0.98; Si 2.35 0.15 2.86; Si 1.80 -2.74 1.93"}}, "cell 5": {"energy_above_the_free_gas_eV": {"r²SCAN+rVV10": -1.04, "rev-vdW-DF2": -0.9, "PBE0-D3(BJ)": -1.0, "r²SCAN": -0.84}, "r²SCAN+rVV10": {"zero-point_energy_above_the_free_gas's_eV": 0.15, "gas's_wavenumbers_per_cm": [300, 310, 490, 610, 980, 1140, 1600, 2740, 3590], "gas's_bonds_Å": [0.979, 1.022], "nearest_contacts_Å": "H···O 1.54, O···B 1.59, H···O 2.00, O···O 2.39, O···O 2.41, O···O 2.48", "gas's_Bader_charge": -0.01, "from_its_centre_to_the_untouched_film's_nearest_atom_Å": 1.99, "film's_largest_move_Å": "B 0.38", "film's_strain_energy_eV": 1.32, "film's_bonds_changed": "none", "gas's_atoms_from_its_centre_Å": "O -0.04 0.04 0.04; H 0.53 -0.76 0.32; H 0.07 0.15 -0.93", "film's_atoms_within_4_Å_of_that_centre": "B -1.58 -0.20 0.37; O -1.63 -0.49 1.74; O -2.21 1.08 0.07; O -2.08 -1.26 -0.46; O 1.21 -2.07 0.79; O -0.19 -1.31 -2.27; Si -1.39 -2.19 -1.55; O 2.86 1.06 -0.22; O -1.65 1.17 -2.43; O -0.11 2.13 2.37; P -2.63 1.42 -1.38; O 2.28 1.00 2.17; Si -1.52 -1.71 2.74; P 1.19 -2.63 2.15; O -0.72 -3.49 -0.86; O 0.08 -2.03 3.06; P 3.47 0.79 1.21; Si 1.28 1.85 3.14"}}}, "run_times": ["r²SCAN+rVV10 relaxation and vibrations of the free gas, in VASP (3 atoms): 507 s on 16 vCPUs (Intel Xeon).", "single points in r²SCAN+rVV10, then rev-vdW-DF2, then r²SCAN, then PBE0-D3(BJ), in VASP, 16 runs (3 to 116 atoms): 158 to 2,157 s each on 16 vCPUs (AMD EPYC, Intel Xeon).", "r²SCAN+rVV10 relaxation of the film alone, in VASP, 13 runs (113 atoms): 241 to 996 s each on 16 vCPUs (AMD EPYC, Intel Xeon).", "the search for sites and paths with the learned potential PET-MAD-S 1.6, 5 runs (116 atoms): 3,807 to 10,618 s each on 16 vCPUs (AMD EPYC, Intel Xeon).", "r²SCAN+rVV10 relaxation of the gas at a site, in VASP, 17 runs (116 atoms): 170 to 506 s each on 16 vCPUs (AMD EPYC, Intel Xeon).", "r²SCAN+rVV10 search for the saddle at a top, in VASP, 52 runs (116 atoms): 341 to 3,237 s each on 16 vCPUs (AMD EPYC, Intel Xeon).", "r²SCAN+rVV10 relaxations from both sides of the highest top, in VASP, 5 runs (116 atoms): 1,551 to 2,343 s each on 16 vCPUs (AMD EPYC).", "single points in r²SCAN+rVV10, in VASP, 10 runs (113 atoms): 202 to 426 s each on 16 vCPUs (AMD EPYC, Intel Xeon).", "r²SCAN+rVV10 vibrations of the gas in the held film, in VASP, 10 runs (116 atoms): 805 to 1,493 s each on 16 vCPUs (AMD EPYC, Intel Xeon)."]}